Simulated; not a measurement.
{"formula": "MnRuP", "space_group": "P-62m", "property": "magnetic ground state among collinear orders", "method": {"name": "r²SCAN", "program": "dft", "known_error": "On metals of V to Ni other than oxides and halides in our tests, it told rightly whether a magnet has a net moment or is an antiferromagnet in 82 of 96, made strong magnets' net moments 14% too large on average, and gave moments to 13 of 22 that have no magnetic order. Its competing phases and elements may have used any of our builds. Put on one zero, their energies agreed within 0.13 meV per atom in nine of ten, but about one magnetic run in fifty ended in another state."}, "notes": ["The moments are spins alone, and a site's is that within a sphere whose radius is about 0.4 of its atom's shortest bond.", "A label such as P2 counts that element's sites, in the structure's order.", "Moments that are too large can reverse the polarisation's sign, as they do in iron.", "In our tests r²SCAN made most magnetic metals' net moments too large, a few by over half. A weak moment can be several times too large, and even a large one may not be real.", "r²SCAN's large moments on Mn made several metals' volumes over 5% too large in our tests."], "caution": "Some of these results are doubtful; see the notes after them.", "values": {"magnetic_order": "ferromagnetic", "kind_of_order_is_decided_in_this_method": true, "net_moment_μB_per_formula_unit": 4.05, "magnetisation_T": 1.18, "site_moments_μB": {"Mn": 3.75, "Ru": 0.26, "P2": -0.11}, "spin_polarisation_at_fermi_level_percent": -62, "list_of_orders": [{"order": "parallel spins", "energy_meV_per_magnetic_atom": 0}, {"order": "spins opposed in 1/3 of the Mn–Mn pairs at 3.32 Å, none at 3.50 Å and 2/3 at 6.30 Å", "energy_meV_per_magnetic_atom": 17.2}, {"order": "spins opposed in none of the Mn–Mn pairs at 3.32 Å, half at 3.50 Å and none at 6.30 Å", "energy_meV_per_magnetic_atom": 62}, {"order": "spins opposed in 2/3 of the Mn–Mn pairs at 3.32 Å, none at 3.50 Å and 2/3 at 6.30 Å", "energy_meV_per_magnetic_atom": 80}]}, "structure": {"cell": {"a": 6.293, "c": 3.506}, "sites": [["Mn", "3f", 0.4029, 0, 0], ["Ru", "3g", 0.7416, 0, 0.5], ["P", "1a", 0, 0, 0], ["P", "2d", "1/3", "2/3", 0.5]], "relaxed_in": "r²SCAN", "starting_structure": "a calculated one from the Open Quantum Materials Database"}, "ground_state": {"method": "r²SCAN", "program": "dft", "energy_above_hull_meV_per_atom": 14}, "notes_on_the_results": {"notes": ["By their coarse meshes of k-points, the list's energies can be several meV off.", "The polarisation is averaged over about 0.1 eV, and is negative since it favours the minority spin.", "The crystal lies 14 meV per atom above another structure of this formula, one built by analogy with a form of MnFeP, in space group Pnma.", "This is the lowest state found from ten collinear starts. The list's distances and energies, per Mn, are from rougher runs with fewer k-points, on the structure relaxed from parallel spins. With the two compared states relaxed and with the full k-points, the best other state lies 9.5 meV per Mn higher. The list leaves out further states, from +80 up."]}}